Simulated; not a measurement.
{"formula": "MgTi4Se8", "space_group": "C2/m", "property": "magnetic ground state among collinear orders", "method": {"name": "r²SCAN", "program": "dft", "known_error": "On metals with no moment on V to Ni or in an f shell in our tests, it told rightly whether a magnet has a net moment or is an antiferromagnet in 4 of 7, gave moments to 7 of 18 that have no magnetic order, and made weak magnets' moments several times too large. Its competing phases and elements may have used any of our builds. Put on one zero, their energies agreed within 0.13 meV per atom in nine of ten, but about one magnetic run in fifty ended in another state."}, "notes": ["The moments are spins alone, and a site's is that within a sphere whose radius is about 0.4 of its atom's shortest bond.", "A label such as Ti1 counts that element's sites, in the structure's order.", "The polarisation is averaged over about 0.1 eV.", "Without a U, r²SCAN can turn an insulating sulfide or selenide with moments into a metal, as r²SCAN did GaV₄S₈ in our tests, though most such metals had no gap in HSE06 either."], "caution": "Some of these results are doubtful; see the notes after them.", "structure": {"cell": {"a": 12.485, "b": 7.224, "c": 8.889, "beta": 133.83}, "sites": [["Mg", "2a", 0, 0, 0], ["Ti", "4h", 0, 0.2617, 0.5], ["Ti", "4i", 0.259, 0, 0.5097], ["Se", "4i", 0.029, 0, 0.7268], ["Se", "4i", 0.4631, 0, 0.2575], ["Se", "8j", 0.2159, 0.2497, 0.2607]], "relaxed_in": "r²SCAN", "starting_structure": "a calculated one from the Alexandria database"}, "values": {"magnetic_order": "ferromagnetic", "kind_of_order_is_decided_in_this_method": false, "net_moment_μB_per_formula_unit": 1.98, "magnetisation_T": 0.08, "site_moments_μB": {"Ti1": 0.43, "Ti2": 0.44, "Se1": -0.03, "Se2": -0.04, "Se3": -0.03}, "spin_polarisation_at_fermi_level_percent": 87, "list_of_orders": [{"order": "parallel spins", "energy_meV_per_magnetic_atom": 0}, {"order": "spins opposed in none of the Ti2–Ti2 pairs at 3.62 Å, none at 6.14 Å and all at 6.29 Å", "energy_meV_per_magnetic_atom": 0.8}, {"order": "spins opposed in half of the Ti2–Ti2 pairs at 3.62 Å, none at 6.14 Å and all at 6.29 Å (0.2 μB on Ti)", "energy_meV_per_magnetic_atom": 8.7}, {"order": "spins opposed in half of the Ti2–Ti2 pairs at 3.62 Å, none at 6.14 Å and none at 6.29 Å (0.2 μB on only half of the Ti)", "energy_meV_per_magnetic_atom": 8.7}]}, "ground_state": {"method": "r²SCAN", "program": "dft", "energy_above_hull_meV_per_atom": 4}, "notes_on_the_results": {"notes": ["By their coarse meshes of k-points, the list's energies can be several meV off.", "Learned potentials relaxed some other structures of this formula and put them higher, and DFT didn't calculate them, so one may still be lower.", "The magnetic order is undecided, since the lowest states are too close to rank with confidence. One of them has opposed spins and no net moment, and the values are for another. DFT often gives a metal weak moments that the real one lacks, so this one's may not be real.", "This is the lowest state found from 23 collinear starts. The list's distances and energies, per Ti, are from rougher runs with fewer k-points, on the structure relaxed from parallel spins. With the full k-points, and relaxed only where that promised a gain, the best other state lies 1.0 meV per Ti higher. The list leaves out further states, from +8.8 up.", "The minority spin has a gap of 0.40 eV, with the Fermi level within 0.05 eV of its upper edge."]}}